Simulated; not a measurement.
{"formula": "SrMgF4", "space_group": "P2_1", "property": "formation and cohesive energy", "units": {"formation energy": "eV per atom", "cohesive energy": "eV per atom"}, "notes": ["The measured volume is a single paper's, mostly at room temperature, and other papers' can differ from it by 1 or 2%.", "These energies are for 0 K, without zero-point motion, and without spin–orbit coupling unless their method names it.", "The starting structure is a measured one from the Crystallography Open Database, with 72 atoms in the primitive cell.", "A method without structure_from relaxed the crystal itself. Its time sums all of its runs on this crystal, with any search of magnetic orders. A method with structure_from starts from that ground state, whose runs its time leaves out, and so does one with relaxed_again_from, which then relaxes the crystal by its own method. Runs on elements and free atoms, which many crystals share, are mostly left out too. Machines differ, so like runs' times can differ severalfold. K-points are counted before symmetry."], "calculated": {"the local density approximation": [{"method": "LDA", "program": "our DFT code", "notes": ["Its PAW files were made for PBE, and in tests two programs' LDA formation energies typically differed by 0.01 eV per atom, and by 0.02 in oxides."], "values": {"formation energy": -3.971}, "volume_above_measured_percent": -6.4, "vCPU_hours": 1.3, "longest_run": "Our DFT code, LDA single point (72 atoms, 48 k-points): 92 s on 16 vCPUs (Intel Xeon)"}], "GGAs": [{"method": "BLYP", "program": "our DFT code", "values": {"formation energy": -3.874}, "volume_above_measured_percent": 6.6, "vCPU_hours": 2.2, "longest_run": "Our DFT code, BLYP single point with band energies (72 atoms, 12 k-points, bands at 42 k-points): 2.9 min on 16 vCPUs (Intel Xeon)"}, {"method": "PBE", "program": "VASP 6.6.1", "values": {"formation energy": -3.703}, "volume_above_measured_percent": 4.3}, {"method": "PBE", "program": "our DFT code", "values": {"formation energy": -3.703}, "volume_above_measured_percent": 4.2, "vCPU_hours": 1.3, "longest_run": "Our DFT code, PBE single point with band energies (72 atoms, 12 k-points, bands at 42 k-points): 97 s on 16 vCPUs (Intel Xeon)"}, {"method": "PBEsol", "program": "our DFT code", "values": {"formation energy": -3.723}, "volume_above_measured_percent": -0.8, "vCPU_hours": 1.7, "longest_run": "Our DFT code, PBEsol single point with band energies (72 atoms, 12 k-points, bands at 42 k-points): 3.8 min on 16 vCPUs (Intel Xeon)"}, {"method": "PBEsol", "program": "VASP 6.6.1", "values": {"formation energy": -3.724}, "volume_above_measured_percent": -0.7}, {"method": "revPBE", "program": "our DFT code", "values": {"formation energy": -3.581}, "volume_above_measured_percent": 9.2, "vCPU_hours": 2.0, "longest_run": "Our DFT code, revPBE single point with band energies (72 atoms, 12 k-points, bands at 42 k-points): 3.4 min on 16 vCPUs (Intel Xeon)", "notes_on_the_results": {"notes": ["Its formation energy is from fcc Sr (space group Fm-3m, ferromagnetic in revPBE, unlike the real metal), hcp Mg (space group P6_3/mmc) and F₂ molecules."]}}, {"method": "RPBE", "program": "our DFT code", "values": {"formation energy": -3.592}, "volume_above_measured_percent": 12.3, "vCPU_hours": 1.8, "longest_run": "Our DFT code, RPBE relaxation (72 atoms, 12 k-points, 11 steps): 1.8 min on 16 vCPUs (Intel Xeon)", "notes_on_the_results": {"notes": ["Its relaxed structure has 24 atoms in the primitive cell, where the starting one has 72.", "Its formation energy is from fcc Sr (space group Fm-3m, ferromagnetic in RPBE, unlike the real metal), hcp Mg (space group P6_3/mmc) and F₂ molecules."]}}], "GGAs with dispersion forces": [{"method": "BEEF-vdW", "program": "VASP 6.6.1", "values": {"formation energy": -3.876}, "volume_above_measured_percent": 7.2}, {"method": "optB86b-vdW", "program": "VASP 6.6.1", "values": {"formation energy": -3.884}, "volume_above_measured_percent": 0.4}, {"method": "optB88-vdW", "program": "VASP 6.6.1", "values": {"formation energy": -3.978}, "volume_above_measured_percent": 0.7}, {"method": "PBE+D3", "program": "our DFT code", "values": {"formation energy": -3.763}, "volume_above_measured_percent": 1.4, "vCPU_hours": 1.2, "longest_run": "Our DFT code, PBE+D3 single point with band energies (72 atoms, 12 k-points, bands at 42 k-points): 1.8 min on 16 vCPUs (AMD EPYC)"}, {"method": "rev-vdW-DF2", "program": "VASP 6.6.1", "values": {"formation energy": -3.867}, "volume_above_measured_percent": 0.9}, {"method": "revPBE+D3", "program": "our DFT code", "values": {"formation energy": -3.692}, "volume_above_measured_percent": 3.4, "vCPU_hours": 1.6, "longest_run": "Our DFT code, revPBE+D3 single point with band energies (72 atoms, 12 k-points, bands at 42 k-points): 2.1 min on 16 vCPUs (AMD EPYC)"}, {"method": "rVV10", "program": "VASP 6.6.1", "values": {"formation energy": -3.898}, "volume_above_measured_percent": 1.5}, {"method": "vdW-DF-cx", "program": "VASP 6.6.1", "values": {"formation energy": -3.809}, "volume_above_measured_percent": 0.6}, {"method": "vdW-DF2", "program": "VASP 6.6.1", "values": {"formation energy": -4.08}, "volume_above_measured_percent": 5.4}, {"method": "vdW-DF3-opt2", "program": "VASP 6.6.1", "values": {"formation energy": -3.897}, "volume_above_measured_percent": -0.1}], "meta-GGAs": [{"method": "LAK", "program": "VASP 6.6.1", "values": {"formation energy": -4.117}, "volume_above_measured_percent": -0.8}, {"method": "MS2", "program": "VASP 6.6.1", "values": {"formation energy": -3.708}, "volume_above_measured_percent": -0.7}, {"method": "revTPSS", "program": "VASP 6.6.1", "notes": ["In our tests this functional took one or more elements, which it isn't run on, to energies that seem too low by over 0.1 eV per atom. A compound could do the same."], "values": {"formation energy": -3.693}, "volume_above_measured_percent": 1.1}, {"method": "r²SCAN", "program": "our DFT code", "values": {"formation energy": -4.022, "cohesive energy": 5.19}, "volume_above_measured_percent": -0.8, "vCPU_hours": 1.7, "longest_run": "Our DFT code, r²SCAN single point with band energies (72 atoms, 12 k-points, bands at 42 k-points): 2.3 min on 16 vCPUs (AMD EPYC)", "notes_on_the_results": {"notes": ["Its formation energy is from fcc Sr (space group Fm-3m, ferromagnetic in r²SCAN, unlike the real metal; the moments lower it by about 8 meV per atom), hcp Mg (space group P6_3/mmc) and F₂ molecules."]}}, {"method": "r²SCAN", "program": "VASP 6.6.1", "values": {"formation energy": -4.042, "cohesive energy": 5.18}, "volume_above_measured_percent": -1.1, "notes_on_the_results": {"notes": ["Its formation energy is from fcc Sr (space group Fm-3m, ferromagnetic in r²SCAN, unlike the real metal; the moments lower it by about 8 meV per atom), hcp Mg (space group P6_3/mmc) and F₂ molecules."]}}, {"method": "r²SCAN+D3", "program": "our DFT code", "values": {"formation energy": -4.054}, "volume_above_measured_percent": -2.0, "vCPU_hours": 1.4, "longest_run": "Our DFT code, r²SCAN+D3 single point with band energies (72 atoms, 12 k-points, bands at 42 k-points): 76 s on 16 vCPUs (AMD EPYC)", "notes_on_the_results": {"notes": ["Its formation energy is from fcc Sr (space group Fm-3m, ferromagnetic in r²SCAN+D3, unlike the real metal; the moments lower it by about 8 meV per atom), hcp Mg (space group P6_3/mmc) and F₂ molecules."]}}, {"method": "r²SCAN+D4", "program": "our DFT code", "values": {"formation energy": -4.049}, "volume_above_measured_percent": -1.4, "vCPU_hours": 1.2, "longest_run": "Our DFT code, r²SCAN+D4 single point with band energies (72 atoms, 12 k-points, bands at 42 k-points): 1.8 min on 16 vCPUs (AMD EPYC)", "notes_on_the_results": {"notes": ["Its formation energy is from fcc Sr (space group Fm-3m, ferromagnetic in r²SCAN+D4, unlike the real metal; the moments lower it by about 8 meV per atom), hcp Mg (space group P6_3/mmc) and F₂ molecules."]}}, {"method": "r²SCAN+rVV10", "program": "our DFT code", "values": {"formation energy": -4.064, "cohesive energy": 5.28}, "volume_above_measured_percent": -2.3, "vCPU_hours": 1.8, "longest_run": "Our DFT code, r²SCAN+rVV10 single point with band energies (72 atoms, 12 k-points, bands at 42 k-points): 3.0 min on 16 vCPUs (Intel Xeon)", "notes_on_the_results": {"notes": ["Its formation energy is from fcc Sr (space group Fm-3m, ferromagnetic in r²SCAN+rVV10, unlike the real metal; the moments lower it by about 8 meV per atom), hcp Mg (space group P6_3/mmc) and F₂ molecules."]}}, {"method": "SCAN", "program": "VASP 6.6.1", "values": {"formation energy": -4.046}, "volume_above_measured_percent": -2.6, "notes_on_the_results": {"notes": ["Its formation energy is from fcc Sr (space group Fm-3m, ferromagnetic in SCAN, unlike the real metal), hcp Mg (space group P6_3/mmc) and F₂ molecules."]}}], "hybrid functionals": [{"method": "B3LYP", "program": "our DFT code", "values": {"formation energy": -4.051}, "volume_above_measured_percent": 2.8, "vCPU_hours": 4.2, "longest_run": "Our DFT code, B3LYP relaxation (72 atoms, 6 k-points, 5 steps): 2.9 min on 32 vCPUs (Intel Xeon)"}, {"method": "HSE06", "program": "our DFT code", "values": {"formation energy": -3.865}, "volume_above_measured_percent": 0.9, "vCPU_hours": 3.3, "longest_run": "Our DFT code, HSE06 relaxation (72 atoms, 6 k-points, 5 steps): 2.3 min on 32 vCPUs (AMD EPYC)", "notes_on_the_results": {"notes": ["Its formation energy is from fcc Sr (space group Fm-3m, ferromagnetic in the lowest state that our search found in HSE06, unlike the real metal; the moments lower it by about 5 meV per atom), hcp Mg (space group P6_3/mmc) and F₂ molecules."]}}, {"method": "HSE06", "program": "VASP 6.6.1", "values": {"formation energy": -3.865}, "volume_above_measured_percent": 1.0}, {"method": "HSE06+D3", "program": "our DFT code", "values": {"formation energy": -3.932}, "volume_above_measured_percent": -2.3, "vCPU_hours": 3.3, "longest_run": "Our DFT code, HSE06+D3 relaxation (72 atoms, 6 k-points, 4 steps): 2.3 min on 32 vCPUs (AMD EPYC)", "notes_on_the_results": {"notes": ["Its formation energy is from fcc Sr (space group Fm-3m, ferromagnetic in the lowest state that our search found in HSE06+D3, unlike the real metal; the moments lower it by about 5 meV per atom), hcp Mg (space group P6_3/mmc) and F₂ molecules."]}}, {"method": "HSEsol", "program": "our DFT code", "values": {"formation energy": -3.902}, "volume_above_measured_percent": -2.7, "vCPU_hours": 12, "longest_run": "Our DFT code, HSEsol relaxation (72 atoms, 6 k-points, 5 steps): 16 min on 32 vCPUs (AMD EPYC)", "notes_on_the_results": {"notes": ["Its formation energy is from fcc Sr (space group Fm-3m, ferromagnetic in the lowest state that our search found in HSEsol, unlike the real metal), hcp Mg (space group P6_3/mmc) and F₂ molecules."]}}, {"method": "PBE0", "program": "our DFT code", "values": {"formation energy": -3.881}, "volume_above_measured_percent": 0.8, "vCPU_hours": 4.7, "longest_run": "Our DFT code, PBE0 relaxation (72 atoms, 6 k-points, 5 steps): 4.3 min on 32 vCPUs (AMD EPYC)"}, {"method": "r²SCAN0", "program": "our DFT code", "values": {"formation energy": -4.11}, "volume_above_measured_percent": -2.3, "vCPU_hours": 3.9, "longest_run": "Our DFT code, r²SCAN0 relaxation (72 atoms, 6 k-points, 5 steps): 2.4 min on 32 vCPUs (AMD EPYC)", "notes_on_the_results": {"notes": ["Its formation energy is from fcc Sr (space group Fm-3m, ferromagnetic in the lowest state that our search found in r²SCAN0, unlike the real metal), hcp Mg (space group P6_3/mmc) and F₂ molecules."]}}, {"method": "r²SCANh", "program": "our DFT code", "values": {"formation energy": -4.058}, "volume_above_measured_percent": -1.5, "vCPU_hours": 4.2, "longest_run": "Our DFT code, r²SCAN single point with band energies (72 atoms, 12 k-points, bands at 42 k-points): 2.6 min on 16 vCPUs (Intel Xeon)", "notes_on_the_results": {"notes": ["Its formation energy is from fcc Sr (space group Fm-3m, ferromagnetic in the lowest state that our search found in r²SCANh, unlike the real metal; the moments lower it by about 15 meV per atom), hcp Mg (space group P6_3/mmc) and F₂ molecules."]}}]}, "without_a_value": [{"methods": ["AM05 in VASP"], "why": "It ran, and gave no value of this that we count. Its report says: Elemental F couldn't be calculated in AM05, so there is no formation energy."}, {"methods": ["r²SCAN in ABINIT", "r²SCAN-L in VASP", "OFR2 in VASP"], "why": "It gave no result. The electrons did not reach self-consistency."}]}